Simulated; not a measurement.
{"formula": "Cr3C2", "space_group": "Pnma", "property": "altermagnetism and spin splitting", "method": {"name": "r²SCAN", "program": "dft", "known_error": "Its classing of a given order agreed with a second analysis for all 137 antiferromagnets in our tests, so it is as sure as the calculated order and structure."}, "notes": ["The remaining notes are on the crystal's structure and ground state.", "r²SCAN can give a metal moments that are too large, or that the real one lacks, and can choose the wrong order."], "caution": "The crystal's structure or ground state is in some doubt; see the notes after the results.", "values": {"is_altermagnet": false, "largest_spin_moment_within_a_sphere_μB": 1.64}, "structure": {"cell": {"a": 5.543, "b": 2.795, "c": 11.504}, "sites": [["Cr", "4c", 0.0233, 0.25, 0.0971], ["Cr", "4c", 0.181, 0.25, 0.7269], ["Cr", "4c", 0.3674, 0.25, 0.9303], ["C", "4c", 0.0982, 0.25, 0.294], ["C", "4c", 0.2338, 0.25, 0.5461]], "relaxed_in": "r²SCAN", "starting_structure": "a measured one from the Crystallography Open Database"}, "ground_state": {"method": "r²SCAN", "program": "dft", "energy_above_hull_meV_per_atom": 0, "magnetic_order": "antiferromagnetic"}, "notes_on_the_results": {"notes": ["In the calculated order, spins are parallel out to 2.56 Å, and opposed in all of the Cr3–Cr3 pairs at 2.59 Å and in all of the Cr1–Cr3 pairs at 2.60 Å. An element's sites are numbered as they come in the structure. The real crystal's pattern can be another.", "It isn't an altermagnet, since an inversion takes one spin's atoms to the other's, which makes the two spins' bands the same at every k-point. None of the orders that were searched is one.", "The remaining notes are on the crystal's structure and ground state.", "Learned potentials relaxed some other structures of this formula and put them higher, and DFT didn't calculate them, so one may still be lower."]}}